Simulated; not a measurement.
{"formula": "Co2V3W(PO4)6", "space_group": "P1", "property": "refractive index and optical absorption", "method": {"name": "r²SCAN+U by independent particles, moved to HSE06's gap, without excitons, local fields, phonons or spin–orbit coupling", "program": "dft", "known_error": "We have no test on magnets, and in our tests on 54 other crystals with direct gaps over 1.2 eV, it missed the refractive index measured below the gap by 3% on average."}, "notes": ["In a magnet one shift for all transitions is crude, and those within an ion's own shell, which colour many such crystals, are missing. If p, d or f levels of W form a band edge, spin–orbit coupling mixes them, which can brighten a weak or forbidden transition, though not one that parity forbids.", "Spin–orbit coupling, which is left out, may change the gap and this spectrum.", "The onsets share the error of HSE06's gap. In our tests on 44 magnetic insulators of 3d metals, HSE06 missed the measured gap, mostly an edge of absorption, by 0.7 eV on average, and was usually too wide.", "Coordinates of k are in the reciprocal axes of the conventional cell.", "The remaining notes are on the crystal's structure and ground state.", "The gap in r²SCAN+U may be too narrow, but a U on Mo or W can also open a gap in a crystal that is really a metal.", "The magnetic orders were compared without spin–orbit coupling, which is strong on W, and can change which is lowest.", "r²SCAN+U can choose the wrong magnetic order, or give one to a crystal that really has none.", "With a U, an order of the d orbitals can distort a crystal far more than it really does."], "caution": "Some of these results are doubtful; see the notes after them.", "values": {"refractive_index_at_long_wavelengths": 1.82, "electronic_permittivity": 3.31, "refractive_index_at_589_nm": 1.96, "refractive_index_at_589_nm_by_polarisation": {"at 29° from c": 1.9, "at 10° from a": 1.94, "at 47° from b": 2.03}, "birefringence_at_long_wavelengths": 0.051, "birefringence_at_589_nm": 0.122, "abbe_number": null, "onset_of_direct_absorption_at_1_per_μm_eV": 2.16, "onset_above_band_gap_eV": 0.01, "onset_of_direct_absorption_at_10_per_μm_eV": 4.42, "direct_absorption_at_589_nm_per_μm": 0, "efficiency_of_an_ideal_solar_cell_0.5_μm_thick_by_direct_absorption_percent": 12.5}, "structure": {"cell": {"a": 8.423, "b": 8.502, "c": 8.523, "alpha": 60.55, "beta": 61.02, "gamma": 61}, "sites": [["Co", "1a", 0, 0, 0], ["Co", "1a", 0.4985, 0.5002, 0.4971], ["V", "1a", 0.1411, 0.1407, 0.1368], ["V", "1a", 0.3537, 0.359, 0.3565], ["V", "1a", 0.6406, 0.6386, 0.6378], ["W", "1a", 0.8532, 0.8562, 0.8533], ["P", "1a", 0.0434, 0.4521, 0.7448], ["P", "1a", 0.2515, 0.9564, 0.5345], ["P", "1a", 0.4482, 0.7448, 0.0422], ["P", "1a", 0.5366, 0.2522, 0.9538], ["P", "1a", 0.7443, 0.0448, 0.4484], ["P", "1a", 0.9532, 0.5371, 0.2493], ["O", "1a", 0.0533, 0.2588, 0.9077], ["O", "1a", 0.0858, 0.9337, 0.7355], ["O", "1a", 0.1099, 0.5082, 0.3096], ["O", "1a", 0.1811, 0.996, 0.3826], ["O", "1a", 0.2402, 0.4455, 0.5907], ["O", "1a", 0.2537, 0.9053, 0.0557], ["O", "1a", 0.3061, 0.1148, 0.5076], ["O", "1a", 0.3867, 0.1781, 0.99], ["O", "1a", 0.4078, 0.7592, 0.5563], ["O", "1a", 0.4426, 0.5883, 0.2385], ["O", "1a", 0.4997, 0.6782, 0.8862], ["O", "1a", 0.5057, 0.3054, 0.1122], ["O", "1a", 0.556, 0.4094, 0.7559], ["O", "1a", 0.5872, 0.2396, 0.4417], ["O", "1a", 0.6089, 0.8188, 0.9993], ["O", "1a", 0.6787, 0.8866, 0.4966], ["O", "1a", 0.7401, 0.0879, 0.9309], ["O", "1a", 0.7541, 0.5588, 0.4031], ["O", "1a", 0.8165, 0.0006, 0.6092], ["O", "1a", 0.8878, 0.4991, 0.6745], ["O", "1a", 0.907, 0.0582, 0.2566], ["O", "1a", 0.9348, 0.74, 0.0834], ["O", "1a", 0.9954, 0.3876, 0.177], ["O", "1a", 0.9965, 0.6125, 0.8167]], "relaxed_in": "r²SCAN+U (U = 2.3 eV on Co, 1 eV on V and 3 eV on W)", "starting_structure": "a calculated one from the Materials Project"}, "ground_state": {"method": "r²SCAN+U", "program": "dft", "energy_above_hull_meV_per_atom": 28, "magnetic_order": "ferrimagnetic", "kind_of_order_is_decided_in_this_method": false}, "notes_on_the_results": {"notes": ["Every transition is moved up by 0.77 eV, which makes the least direct gap 2.16 eV, as in HSE06. That is also its band gap, to within 0.02 eV.", "The transition across r²SCAN+U's least direct gap, at the zone-boundary point k = (0.5, 0, 0), is weak: its Kane energy 2|p|²/m is 0.02 eV, as a mean over polarisations. No transition at that point up to 3.0 eV higher has a mean Kane energy of 1 eV.", "Up to 9 eV, the mean ε₂, smoothed by 0.1 eV, has a peak of 1.9 at 5.0 eV.", "The mean index rises by 0.0302 from 656 to 486 nm, for an Abbe number of 32.0, which doesn't count, since the crystal absorbs at or near those wavelengths.", "Sunlight (AM1.5G) offers 11.7 mA/cm² above the band gap of 2.14 eV, of which a film 500 nm thick on a mirror, with no reflection at its front, absorbs 7.4. With only the radiative loss of a perfect absorber with that gap, a film's efficiency would be 12.5%.", "HSE06 can hold up moments and open a false gap in a compound of a 4d or 5d metal that is really a metal, as many ruthenates and molybdates are.", "The remaining notes are on the crystal's structure and ground state.", "The crystal's relaxation began in space group R3 with 36 atoms in the primitive cell, and didn't keep that symmetry.", "The magnetic order is undecided, since the lowest states are too close to rank with confidence.", "The ground state's band edges weren't searched for again with spin–orbit coupling, so its gap with that may be too wide."]}, "run_times": {"this_property": ["HSE06 single point with band energies, 2 runs (36 atoms, 3×3×3 k-mesh, bands at 8 k-points, spin-polarised): 3.8 to 4.8 min each on 32 vCPUs.", "PBEsol+U single point, 2 runs (36 atoms, 8 k-points, spin-polarised): 54 s to 1.9 min each on 4 vCPUs (Intel Xeon).", "PBEsol+U search for the lowest filling of the orbitals (36 atoms, 8 k-points, spin-polarised, light settings): 15 min on 4 vCPUs (Intel Xeon).", "r²SCAN+U single point with independent-particle optics (36 atoms, 144 k-points, 72-point k-mesh for the optics, 260 bands, k·p interpolation between the k-points, spin-polarised): 4.7 min on 16 vCPUs (AMD EPYC).", "r²SCAN+U single point with independent-particle optics (36 atoms, 144 k-points, 1 k-point for the optics, 75 empty bands, spin-polarised): 9.8 min on 16 vCPUs (AMD EPYC).", "Together these used 9.6 vCPU-hours."]}}